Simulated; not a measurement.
{"formula": "TaNb14Ge", "space_group": "P4/mmm", "property": "optical response and colour of a metal", "method": {"name": "r²SCAN", "program": "dft", "known_error": "In our tests on 21 metals, its reflectance near 633 nm missed the measured one by 4 percentage points in the median, but by 19 to 28 in copper, TiN and AuAl₂, and in an earlier test by 38 in VN."}, "notes": ["The spectrum is that of independent particles, without local fields or spin–orbit coupling. The free electrons' damping isn't calculated, but taken as 0.1 eV. The transitions between bands are smeared by 0.1 eV, and their lifetimes, which would smooth peaks and dips, are left out.", "A reflectance is a flat surface's at normal incidence, and the colour is that of its mirror reflection in daylight. They and ε are means over polarisations. The film is free-standing and has that mean ε, and the sunlight is AM1.5G. The sphere is far smaller than the wavelength, and a value for a range is a mean over photon energy.", "The lowest plasmon is taken as the first energy at which ε₁ rises through zero with an ε₂ under 2, or under 5 if that zero is sharp. The strongest peak of energy loss can lie far higher. Over 8 eV ε₁ often grazes zero, so the plasmon can be many eV wide, and another zero could have counted. Its energy hasn't been tested against measurement."], "structure": {"cell": {"a": 6.586, "c": 6.594}, "sites": [["Ta", "1a", 0, 0, 0], ["Nb", "1b", 0, 0, 0.5], ["Nb", "1d", 0.5, 0.5, 0.5], ["Nb", "2e", 0, 0.5, 0.5], ["Nb", "2f", 0, 0.5, 0], ["Nb", "8r", 0.2492, 0.2492, 0.2516], ["Ge", "1c", 0.5, 0.5, 0]], "relaxed_in": "r²SCAN", "starting_structure": "a calculated one from the Alexandria database"}, "values": {"unscreened_plasma_energy_of_free_electrons_eV": 5.59, "polarisation_of_plasmon_and_onset": "none, as they are those of the mean ε", "lowest_plasmon_eV": 11.55, "interband_onset_eV": null, "reflectance_percent": {"450 nm": 54, "550 nm": 56, "633 nm": 64, "650 nm": 65}, "permittivity_at_633_nm": {"ε1": -9.1, "ε2": 21}, "interband_ε2": {"0.5 eV": 93, "0.75 eV": 65, "1 eV": 52, "1.25 eV": 35, "1.5 eV": 28, "2 eV": 20, "3 eV": 19, "5 eV": 17}, "plasmonic_quality_−ε1/ε2_at_633_nm": 0.43, "colour_CIELAB": {"L*": 80, "a*": 4, "b*": 3, "C*": 5}, "sunlight_absorbed_by_an_opaque_piece_percent": 33, "daylight_through_a_10_nm_film_percent": 22, "width_of_hyperbolic_range_eV": 0.0, "absorption_of_a_small_sphere_in_water_um2_per_um3": {"400 to 700 nm": 13, "700 to 1350 nm": 3.6}, "mean_interband_ε2_from_800_to_2500_nm": 51}, "ground_state": {"method": "r²SCAN", "program": "dft", "energy_above_hull_meV_per_atom": 47, "magnetic_order": "none"}, "notes_on_the_results": {"notes": ["The free electrons' plasma energy is 5.59 eV (5.5 across c and 5.7 along c). The mean ε₁ first rises through zero at 2.58 eV, but with an ε₂ of 19 that is too damped to count as a plasmon. The lowest zero that is sharp, or has little loss, is the plasmon at 11.55 eV.", "Up to 8 eV, the mean ε₂ of the transitions between bands has a local peak of 21 at 4.6 eV. It is already over 1 at 0.3 eV, the lowest energy that is looked at, so no onset is given. A clear window, in which it stays under 1 just above the plasmon, is looked for only where the plasmon lies under 5 eV.", "The absorption of a small sphere of it in water has no strong, clear peak between 0.5 and 5 eV, but rises to 30 μm² per μm³ by 5 eV. The sphere's plasmon needs ε₁ near −3.5 and a small ε₂.", "From 4.45 eV to 4.54 eV, ε₁ is negative for one polarisation and positive for another, and that is the widest of several such stretches. But to count as hyperbolic it has to be larger in size than ε₂ in both, and no such range is 0.05 eV wide. Within that stretch it comes nearest at 4.50 eV, where ε is −0.52 + 20i across c and 0.42 + 20i along c."]}, "run_times": {"this_property": ["r²SCAN single point with independent-particle optics (16 atoms, 200 k-points, 100-point k-mesh for the optics, 269 bands, k·p interpolation between the k-points): 2.2 min on 4 vCPUs (AMD EPYC)."]}}